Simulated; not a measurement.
{"title": "A matched pair for the selective deposition of Si: SiCl₄, with no inhibitor, on H-terminated SiGe and on SiO₂", "precursor": "SiCl₄ [silicon tetrachloride]", "series": ["Selective deposition: SiCl₄ [silicon tetrachloride], with no inhibitor, on two surfaces. The first is each member in turn, and the second is amorphous SiO₂ with 4.1 OH per nm²", "Selective deposition: each precursor, with no inhibitor, on two surfaces. The first is Si₀.₅Ge₀.₅(100)-(2×1), with one H on each dimer atom, and the second is amorphous SiO₂ with 4.1 OH per nm²"], "method": "Plane-wave PAW DFT, on periodic slabs. Learned potentials quenched any glass and proposed the poses and paths, and r²SCAN+rVV10 refined the lowest, so it gives the structures, bond lengths and charges. The other functionals' energies are single points on those structures, with hybrids only where the slab has a gap. A lower pose or path may exist, and only a few sorts of first reaction were searched.", "known_errors": "Such calculations failed our test of whether they predict a measured selectivity. A kinetic rule, which we fixed beforehand, turned their energies into a call of growth on one surface, on the other, or with no selectivity. It was right for 22 of 50 published cases (44%), where always saying “no selectivity” is right for 25. Of the 25 selective cases it got 6 and had 3 backwards, and it called 9 of the other 25 selective. Where all the functionals agreed it was right for 19 of 38. On 24 further cases it got 11, as does that same guess. This tests the slabs, the energies and that rule together, and says nothing of any one energy's accuracy. The simpler comparisons of rates that are given here weren't tested themselves, and neither they nor the methods' agreement should be read as a forecast of whether or where a film grows. Each surface is one small, ideal patch, which is taken to stay as it is. A rate is that of the most reactive site that was found, however scarce, so a face with few such sites can seem as reactive as one with many. Steps, grain boundaries, dirt, later reactions, the precursor's decomposition in the gas and the growth of nuclei are left out, so a ratio of first steps' rates isn't a film's selectivity. This method's transition states missed our check against measurements: r²SCAN+rVV10 put 18 of 19, mostly of small molecules on silicon and metals, lower against the gas than experiments do, and was off by 0.38 eV on average (76% of their mean size, or 3.7 decades in a rate at 250 °C), and rev-vdW-DF2 by 0.30 eV (59%). A second check judged r²SCAN+rVV10's mean errors by pass marks that we fixed beforehand. Its measurements are mostly of small molecules, and its desorptions mostly of weakly bound ones, near 200 K. The 55 free-energy barriers to desorption from metals were 22% off, mostly too high, which passes, but is no better than guessing one value for all (rev-vdW-DF2 was 30% off, mostly too low, and misses). Without Au and Ag r²SCAN+rVV10's error is 32%, which would miss. The 31 on bare oxides and graphite were 18% off, which passes (rev-vdW-DF2 was 29% off, and misses). The 20 prefactors of desorption were 1.5 decades off, mostly too high, which only just passes, but is no better than guessing one value for all. The 16 free-energy barriers to a first reaction on metals were 26% off, mostly too low, which misses (rev-vdW-DF2 was 26% off, mostly too low, and misses). The 14 free-energy barriers to a layer's decomposition on metals were 51% off, mostly too high, which misses, and is no better than guessing one value for all (rev-vdW-DF2 was 50% off, and misses). The worst was four times too high, in a perfect layer that left its fragments no free site, and 3 more layers gave no value. The 10 chances that a precursor reacts at a collision were 4.2 decades off, too high in 8, which misses, and is no better than guessing one value for all (rev-vdW-DF2 was 4.0 decades off, too high in 8, and misses). About half of those references are our estimates from the dose that saturates a face, whereas the calculation is for its best site. The 12 chances that H₂ or CH₄ reacts at a collision with a metal were 1.6 decades off, too high in 12, which passes (rev-vdW-DF2 was 1.0 decades off, too high in 10, and passes). The 43 full layers' densities were 27% off, which misses. On metals the outcome was right for 42 of 43 molecules that react on heating, and 18 of 27 that leave whole, which misses. Another 5 of its slowest cases hadn't ended. No rate was checked for a precursor of Mo, Ru or Hf, on a native oxide, or for any precursor on a layer. Our H-terminated SiGe(100) is taken to keep all its H, but a dimer's loss of H₂ costs only 1.7 eV on average in r²SCAN+rVV10. So a hot face has some bare dimers, whose reactions are left out, and can outweigh those that are given. The SiO₂ slab isn't in its lowest form. The values here count from the slab as it was prepared, unless they say otherwise.", "definitions": "Energies are electronic ones, in eV, with no zero-point term. A binding energy, a top and a reaction energy count from the surface and the molecule apart, and are negative where they lie lower. A reaction's top is its highest saddle, or what stands in for one, and its products may lie higher still. Its barrier is that top above the whole molecule's bound state, as it's given. No barrier was searched between that state and the gas or a path's start, so the desorption barrier is taken as the binding's size. A reaction's values are those of the site where its path was followed, and its product may lie lower at another. A table of the fastest reaction's rates takes each method's own fastest at each temperature. A star marks what is bound to the surface, and ·H a molecule or ligand that has taken up a hydrogen.", "rates": {"about": "Rates are by transition-state theory, from each named method's energies on r²SCAN+rVV10's structures, with a value for each temperature. The spread is the range of the methods' logarithms. rev-vdW-DF2 and optB88-vdW are close kin, so their agreement shows little. Gases are ideal, with their translation, rigid rotation, symmetry number and spin. Calculated vibrations are r²SCAN+rVV10's harmonic ones, of the whole molecule and of the surface's light atoms that it engages. A small imaginary one counts as real, and any under 50 cm⁻¹ is raised to that. Estimated vibrations come from a rule of ours, which turns a gas's rigid motions into soft vibrations and is fitted to calculated ones, so their prefactors are only typical ones. On 919 calculated states, most of them outside that fit, it misses the free energy's thermal part by 12% on average (about 13-fold in a rate at 280 °C), and by far more with bulky ligands, so it's shifted to match a like calculated state where there is one. Every site is taken to cover 0.2 nm², to match the calculated one, to ignore its neighbours and to trap each molecule that strikes it while it's empty. Desorption follows from that by detailed balance. “At once” marks a constant over kT/h, about 10¹³ s⁻¹, where this theory fails and no spread is given. A reaction's rate is how fast an unreacted site is converted for good, if that were its only reaction. A product can fall back until its by-product leaves, or until a further step uses it up, which is assumed to take a second. Only the time that a site spends unreacted is counted, so a rate can exceed that step's. The rate includes the wait for a molecule, so it can't exceed the collisions, and methods that all reach that limit may still differ on the barrier. Tunnelling, other conformers and a weakly bound molecule's free gliding are left out, so the spread isn't the whole error. These are single steps on an ideal face, and not rates of growth.", "celsius": [400, 500, 600], "pressures_Pa": {"precursor": 10}}, "surfaces": {"H-terminated SiGe": {"is": "Si₀.₅Ge₀.₅(100)-(2×1), with one H on each dimer atom", "note": "The alloy is one random arrangement, with each layer half Ge and every dimer Si–Ge, whereas Ge gathers at a real face.", "slab's_band_edges_from_the_vacuum_eV": {"r²SCAN+rVV10": {"highest_filled": -5.06, "lowest_empty": -3.38}, "HSE06-D3(BJ)": {"highest_filled": -5.27, "lowest_empty": -3.2}}}, "SiO₂": {"is": "amorphous SiO₂ with 4.1 OH per nm²", "note": "This is one patch of 1.5 nm² of one glass, whose sites differ from each other and from other patches'. It has strained small rings, and hollows about 5 Å deep.", "its_form_here": "These are the values of another form of the surface, 0.02 eV below the prepared one in r²SCAN+rVV10, to which it relaxed once a molecule was taken off.", "slab's_band_edges_from_the_vacuum_eV": {"r²SCAN+rVV10": {"highest_filled": -7.93, "lowest_empty": -1.73}, "HSE06-D3(BJ)": {"highest_filled": -8.87, "lowest_empty": -1.55}}}}, "precursor_on_the_clean_surfaces": {"H-terminated SiGe": {"cell": "1.22 nm², 80 atoms before the gas, 2×2 k-points and 510 eV", "whole_molecule": {"held_by": "no bond or hydrogen bond, going by distances", "shortest_distances_Å": {"its Si to the face's H": 3.1}, "binding_energy_eV": {"r²SCAN+rVV10": -0.32, "rev-vdW-DF2": -0.3, "optB88-vdW": -0.43, "HSE06-D3(BJ)": -0.49, "ωB97M-V": -0.43, "spread": "0.19 eV (59%)"}, "vibrations": "calculated", "desorption": {"log10_rate_constant_per_second": {"r²SCAN+rVV10": ["at once", "at once", "at once"], "rev-vdW-DF2": ["at once", "at once", "at once"], "optB88-vdW": ["at once", "at once", "at once"], "HSE06-D3(BJ)": [12.8, 13.1, "at once"], "ωB97M-V": ["at once", "at once", "at once"]}}}, "fastest_reaction_by_r²SCAN+rVV10_at_500_C": {"equation": "Ge–H* + SiCl₄ → Ge–Cl* + SiHCl₃", "sort": "a swap of its Cl for the hydrogen of the face's Ge–H", "lengths_at_its_top_Å": {"Ge–H, parting": 2.0, "Ge–Cl, forming": 2.54, "Si–H, forming": 1.55}, "barrier_eV": {"r²SCAN+rVV10": 1.55, "rev-vdW-DF2": 1.36, "optB88-vdW": 1.36, "HSE06-D3(BJ)": 1.48, "ωB97M-V": 1.72, "spread": "0.36 eV (23%)"}, "top_eV": {"r²SCAN+rVV10": 1.23, "rev-vdW-DF2": 1.06, "optB88-vdW": 0.93, "HSE06-D3(BJ)": 0.99, "ωB97M-V": 1.29, "spread": "0.36 eV (29%)"}, "desorption_barrier_of_the_by_product_eV": {"r²SCAN+rVV10": 0.31, "rev-vdW-DF2": 0.29, "optB88-vdW": 0.41, "HSE06-D3(BJ)": 0.43, "ωB97M-V": 0.39, "spread": "0.14 eV (45%)"}, "vibrations": "calculated", "log10_prefactor_per_second_at_500_C": 12.1}, "log10_rate_of_the_fastest_reaction_per_site_per_second": {"r²SCAN+rVV10": [-9.3, -8.0, -7.0], "rev-vdW-DF2": [-8.1, -6.9, -6.0], "optB88-vdW": [-7.1, -6.0, -5.2], "HSE06-D3(BJ)": [-7.5, -6.5, -5.6], "ωB97M-V": [-9.8, -8.4, -7.3], "spread": [2.7, 2.4, 2.1]}, "other_reactions": [{"equation": "Si–H* + SiCl₄ → Si–Cl* + SiHCl₃", "r²SCAN+rVV10": {"top_eV": 1.26}}, {"equation": "Ge–H* + SiCl₄ → Ge–SiCl₃* + HCl", "r²SCAN+rVV10": {"top_eV": 1.56}}]}, "SiO₂": {"cell": "1.45 nm², 101 atoms before the gas, 1×1 k-points and 540 eV", "whole_molecule": {"held_by": "1 hydrogen bond between its Cl and the face's H", "shortest_distances_Å": {"its Cl to the face's H": 2.3}, "bader_charge_of_the_bound_molecule_e": 0.03, "binding_energy_eV": {"r²SCAN+rVV10": -0.59, "rev-vdW-DF2": -0.54, "optB88-vdW": -0.79, "HSE06-D3(BJ)": -0.75, "ωB97M-V": -0.62, "spread": "0.25 eV (42%)"}, "vibrations": "calculated", "desorption": {"log10_prefactor_per_second_at_500_C": 15.3, "log10_rate_constant_per_second": {"r²SCAN+rVV10": [12.2, 12.6, 12.9], "rev-vdW-DF2": [12.5, 12.9, 13.1], "optB88-vdW": [10.7, 11.3, 11.7], "HSE06-D3(BJ)": [10.9, 11.5, 11.9], "ωB97M-V": [11.9, 12.4, 12.7], "spread": [1.8, 1.6, 1.4]}}}, "fastest_reaction_by_r²SCAN+rVV10_at_500_C": {"equation": "O–H* + SiCl₄ → O–SiCl₃* + HCl", "doubts": ["Some of these results are doubtful; see the notes after them."], "sort": "exchange of its Cl with the face's O–H", "lengths_at_its_top_Å": {"O–H, parting": 1.02, "Si–Cl, parting": 2.8, "H–Cl, forming": 2.19, "Si–O, forming": 1.76}, "barrier_eV": {"r²SCAN+rVV10": 1.0, "rev-vdW-DF2": 1.06, "optB88-vdW": 1.14, "HSE06-D3(BJ)": 1.16, "ωB97M-V": 1.05, "spread": "0.16 eV (16%)"}, "top_eV": {"r²SCAN+rVV10": 0.42, "rev-vdW-DF2": 0.51, "optB88-vdW": 0.36, "HSE06-D3(BJ)": 0.41, "ωB97M-V": 0.43, "spread": "0.15 eV (36%)"}, "desorption_barrier_of_the_by_product_eV": {"r²SCAN+rVV10": 0.32, "rev-vdW-DF2": 0.27, "optB88-vdW": 0.32, "HSE06-D3(BJ)": 0.32, "ωB97M-V": 0.25, "spread": "0.07 eV (22%)"}, "vibrations": "calculated", "log10_prefactor_per_second_at_500_C": 10.6, "notes_on_the_results": {"doubts": ["An approximate top stands in for its transition state, so its rate is rough.", "Its top is a saddle that a separate search of ours found, and wasn't converged again here."]}}, "log10_rate_of_the_fastest_reaction_per_site_per_second": {"r²SCAN+rVV10": [-4.4, -3.9, -3.5], "rev-vdW-DF2": [-5.1, -4.5, -4.1], "optB88-vdW": [-3.9, -3.5, -3.2], "HSE06-D3(BJ)": [-4.3, -3.8, -3.5], "ωB97M-V": [-4.5, -4.0, -3.6], "spread": [1.2, 1.0, 0.9]}}}, "comparison": {"about": "These are calculated steps on ideal slabs, and no forecast of whether or where a film grows, even where the methods agree. A rule that we built on such steps called 22 of 50 published cases of selective deposition rightly (44%), where always saying “no selectivity” gets 25. What follows comes from the same states as the rates above. The precursor's uptake is how often an empty site gains it for at least a second. Where the bound molecule stays that long, every collision is assumed to count, less any that a calculated saddle before that state turns back. Otherwise it's the collisions times the chance of its likeliest reaction that leaves its central atom there. It has a range where a product can fall back or carry that atom off, or where the whole molecule, if it ignored its neighbours, would fill most sites but leaves within a second, as the further step that uses that state up takes a second or no time. Where r²SCAN+rVV10 has a by-product leave within that second, its calculated exit is the further step, and gives no range.", "log10_of_the_precursor's_uptake_on_H-terminated SiGe_over_that_on_SiO₂": {"r²SCAN+rVV10": ["-7.0 to -4.9", "-5.9 to -4.1", "-5.0 to -3.4"], "rev-vdW-DF2": ["-4.9 to -3.0", "-4.1 to -2.4", "-3.4 to -1.9"], "optB88-vdW": ["-5.1 to -3.2", "-4.3 to -2.5", "-3.6 to -2.1"], "HSE06-D3(BJ)": ["-5.8 to -3.2", "-4.8 to -2.6", "-4.1 to -2.1"], "spread": [2.1, 1.8, 1.6]}, "at_500_C": "By r²SCAN+rVV10, on H-terminated SiGe the precursor is taken up by reacting (Ge–H* + SiCl₄ → Ge–SiCl₃* + HCl), at about 10^-10 s⁻¹, or at about 10^-8 s⁻¹ if the product of another path (Ge–H* + SiCl₄ → Ge–Cl* + SiHCl₃), which can fall back or desorb, is used up at once. On H-terminated SiGe every H is taken to stay, but some may leave as H₂ at this temperature, and the uptake at the freed atoms, which is left out, could be far faster and so overturn any lead of the other face's. On SiO₂ the precursor is taken up by reacting (O–H* + SiCl₄ → O–SiCl₃* + HCl), at very roughly 10^-4 s⁻¹. On SiO₂ the top is approximate, so the rate is rough. Its calculated uptake is at least tenfold faster on SiO₂ by all 4 methods. It's under 10^-4 s⁻¹ on both by rev-vdW-DF2."}, "run_times": {"about": "Measured hours of all the calculations that this pair draws on, most of which other records share. A card is a GPU.", "programs": ["dft", "dft", "PET-MAD-S 1.6.0", "simple-dftd3 1.7"], "r²SCAN+rVV10": {"core_hours": 146.8}, "rev-vdW-DF2": {"core_hours": 13.03}, "optB88-vdW": {"core_hours": 8.48}, "HSE06-D3(BJ)": {"core_hours": 79.78, "card_hours": 0.02}, "ωB97M-V": {"core_hours": 158.41, "card_hours": 0.06}, "searches, and other runs": {"core_hours": 104.11, "card_hours": 0.13}}}